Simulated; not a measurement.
{"formula": "SnGeF6", "space_group": "C2/c", "property": "spin–orbit splittings at the band edges", "method": {"name": "r²SCAN with spin–orbit coupling", "program": "dft", "known_error": "In our tests on 11 semiconductors with no atom heavier than tellurium, r²SCAN's split-off energies were typically 5% under the measured ones (in Carrier and Wei, arXiv:cond-mat/0403409), while its gaps are usually too narrow, and its spin splittings have had only one test against measurement (Sakano et al., arXiv:1205.3005)."}, "notes": ["The bands, and so the gap, were made self-consistent with spin–orbit coupling, with no atom moved.", "The crystal has an inversion, which with time reversal keeps every level twofold, so no band's spins are split.", "Coordinates of k are in the reciprocal axes of the conventional cell.", "The remaining notes are on the crystal's structure and ground state.", "The gap of a halide in r²SCAN is typically 25 to 35% too narrow, by our tests."], "structure": {"cell": {"a": 9.547, "b": 4.947, "c": 9.565, "beta": 103.26}, "sites": [["Sn", "4e", 0, 0.2384, 0.25], ["Ge", "4c", 0.25, 0.25, 0], ["F", "8f", 0.09, 0.4067, 0.8837], ["F", "8f", 0.1474, 0.0438, 0.5096], ["F", "8f", 0.1977, 0.3847, 0.1568]], "relaxed_in": "r²SCAN", "starting_structure": "a calculated one from the Alexandria database"}, "values": {"r²SCAN_gap_without_the_coupling_eV": 5.01, "r²SCAN_gap_with_the_coupling_eV": 4.98, "valence_top_at": "near k = (1, 0.08, 0)", "conduction_bottom_at": "zone-boundary point k = (1, 0, 0)", "valence_spin_splitting_meV": 0, "valence_spin_splitting_coefficient_α_eV_Å": 0, "conduction_spin_splitting_meV": 0, "conduction_spin_splitting_coefficient_α_eV_Å": 0}, "ground_state": {"method": "r²SCAN", "program": "dft", "energy_above_hull_meV_per_atom": 0, "magnetic_order": "none"}, "notes_on_the_results": {"notes": ["Without the coupling, neither edge is a threefold level that lies clear of the other bands, so no split-off energy is given."]}, "run_times": {"this_property": ["r²SCAN+SOC single point with band energies (16 atoms, 50 k-points, with a search for the band edges over many further k-points): 10 s on 16 vCPUs (AMD EPYC)."]}}